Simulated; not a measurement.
{"formula": "CsPuP2S7", "space_group": "P2_1/c", "property": "magnetic ground state among collinear orders", "method": {"name": "r²SCAN+rVV10", "program": "dft", "known_error": "On compounds of Ce, Yb and the actinides in our tests, it told rightly whether a magnet has a net moment or is an antiferromagnet in 29 of 41, and gave moments to 30 of 43 that have no magnetic order."}, "notes": ["The moments are spins alone, and a site's is that within a sphere whose radius is about 0.4 of its atom's shortest bond.", "The values with spin–orbit coupling rest on a further run, with no atom moved and the spins started along c. All the others leave it out. A small change in an actinide's spin doesn't show that the coupling matters little.", "A partly filled 5f shell has several states in r²SCAN, and a calculation can end in one that is up to 0.1 eV per atom above the lowest, with another gap and another ranking of the magnetic orders.", "The moments on plutonium are the spins alone, without the orbital moment, which opposes the spin and is usually as large or larger. The real moments on plutonium, and their order, may be quite different, or they may vanish. With five 5f electrons plutonium's real moment is about 1 μB at most, and with six it is zero, so a larger spin here doesn't mean a larger real moment.", "r²SCAN puts the filled 5f levels of plutonium too high and the empty ones too low, so the real gap may be much wider than r²SCAN's.", "With spin–orbit coupling a gap in r²SCAN+rVV10 is usually too narrow, so it needn't be nearer the real one than the gap without."], "caution": "Some of these results are doubtful; see the notes after them.", "values": {"magnetic_order": "ferromagnetic", "kind_of_order_is_decided_in_this_method": false, "net_moment_μB_per_formula_unit": 5.0, "magnetisation_T": 0.2, "site_moments_μB": {"Pu": 4.78}, "with_spin_orbit": {"sizes_of_spin_moments_μB": {"Pu": 4.62}, "net_spin_moment_μB_per_formula_unit": 4.86}, "without_it_on_the_same_k_points": {"sizes_of_spin_moments_μB": {"Pu": 4.78}, "net_spin_moment_μB_per_formula_unit": 5.0}, "list_of_orders": [{"order": "spins opposed in none of the Pu–Pu pairs at 4.86 Å, none at 5.27 Å and all at 8.38 Å", "energy_meV_per_magnetic_atom": 0.0}, {"order": "parallel spins", "energy_meV_per_magnetic_atom": 0}, {"order": "spins opposed in none of the Pu–Pu pairs at 4.86 Å, half at 5.27 Å and all at 8.38 Å", "energy_meV_per_magnetic_atom": 1.4}, {"order": "spins opposed in none of the Pu–Pu pairs at 4.86 Å, half at 5.27 Å and none at 8.38 Å", "energy_meV_per_magnetic_atom": 1.4}, {"order": "spins opposed in all of the Pu–Pu pairs at 4.86 Å, none at 5.27 Å and all at 8.38 Å", "energy_meV_per_magnetic_atom": 2.6}]}, "structure": {"cell": {"a": 10.141, "b": 12.497, "c": 9.018, "beta": 91.17}, "sites": [["Cs", "4e", 0.0978, 0.1997, 0.1351], ["Pu", "4e", 0.3654, 0.6405, 0.6057], ["P", "4e", 0.2409, 0.6037, 0.9749], ["P", "4e", 0.3208, 0.0357, 0.8005], ["S", "4e", 0.1454, 0.5617, 0.786], ["S", "4e", 0.1543, 0.7071, 0.1127], ["S", "4e", 0.1768, 0.5258, 0.4252], ["S", "4e", 0.2602, 0.0509, 0.5736], ["S", "4e", 0.3577, 0.1906, 0.8537], ["S", "4e", 0.4185, 0.6671, 0.9252], ["S", "4e", 0.4835, 0.5581, 0.3213]], "relaxed_in": "r²SCAN+rVV10", "starting_structure": "a measured one from the Crystallography Open Database"}, "ground_state": {"method": "r²SCAN+rVV10", "program": "dft", "energy_above_hull_meV_per_atom": 0}, "notes_on_the_results": {"notes": ["By their coarse meshes of k-points, the list's energies can be several meV off.", "The magnetic order is undecided, since the lowest states are too close to rank with confidence. One of them has opposed spins and no net moment, and the values are for another.", "This is the lowest state found from 13 collinear starts. The list's distances and energies, per Pu, are from rougher runs with fewer k-points, on the structure relaxed from parallel spins. With the full k-points, and relaxed only where that promised a gain, the best other state lies within 0.1 meV per Pu of it. In the rougher runs, an opposed order at +2.5 meV per Pu has a gap in r²SCAN+rVV10 that is 0.07 eV wider than parallel spins'. The list leaves out further states, from +2.4 up.", "The ground state's band edges weren't searched for again with spin–orbit coupling, so its gap with that may be too wide."]}}